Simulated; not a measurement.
{"formula": "C24H32Cl4N8O2Pt", "space_group": "P-1", "property": "Bader charges", "method": {"name": "r²SCAN+rVV10, with Bader's analysis of the density", "program": "our DFT code", "known_error": "In our tests on over 100 crystals, our DFT code's and VASP's mean charges of an element differed by 0.01 e in the median, and by about 0.3 e at most, in perchlorates, where our DFT code's match a calculation with all the electrons."}, "notes": ["Sites are numbered by element in the order of the structure's list, and are given only where an element's atoms differ by 0.05 e or more.", "A Bader charge is not an oxidation state: in a salt it's usually smaller, and in an alloy it also counts how the atoms share the space.", "Our own script averages the atoms' charges, and gives any maximum of the density on a bond between two like atoms of a non-metal or metalloid to those atoms.", "The values leave out spin–orbit coupling."], "caution": "The crystal's structure or ground state is in some doubt; see the notes after the results.", "structure": {"cell": {"a": 9.23, "b": 9.473, "c": 10.091, "alpha": 66.12, "beta": 67.99, "gamma": 82.48}, "sites": [["N", "2i", 0.155, 0.9501, 0.8223], ["N", "2i", 0.3025, 0.9574, 0.548], ["N", "2i", 0.435, 0.1656, 0.0209], ["N", "2i", 0.4471, 0.0569, 0.15], ["H", "2i", -0.0111, 0.5324, 0.3565], ["H", "2i", 0.0535, 0.0769, 0.3508], ["H", "2i", 0.1208, 0.7096, 0.6122], ["H", "2i", 0.1163, 0.548, 0.8981], ["H", "2i", 0.1642, 0.0341, 0.7167], ["H", "2i", 0.1587, 0.6918, 0.0494], ["H", "2i", 0.2119, 0.443, 0.0292], ["H", "2i", 0.2727, 0.5589, 0.2904], ["H", "2i", 0.3201, 0.5249, 0.8275], ["H", "2i", 0.3599, 0.6899, 0.9532], ["H", "2i", 0.3348, 0.2264, 0.0302], ["H", "2i", 0.4132, 0.707, 0.4464], ["H", "2i", 0.447, 0.3442, 0.2561], ["H", "2i", 0.4363, 0.1659, 0.7126], ["H", "2i", 0.4715, 0.1276, 0.9331], ["H", "2i", 0.4444, 0.2188, 0.52], ["Pt", "1a", 0, 0, 0], ["C", "2i", 0.0037, 0.3027, 0.3587], ["C", "2i", 0.0647, 0.4379, 0.3423], ["C", "2i", 0.1012, 0.1823, 0.3381], ["C", "2i", 0.2231, 0.5428, 0.9221], ["C", "2i", 0.2245, 0.4528, 0.3051], ["C", "2i", 0.2356, 0.8312, 0.813], ["C", "2i", 0.2461, 0.6879, 0.9432], ["C", "2i", 0.2617, 0.1965, 0.3013], ["C", "2i", 0.3225, 0.333, 0.2842], ["C", "2i", 0.3678, 0.0675, 0.2825], ["C", "2i", 0.3848, 0.9426, 0.4187], ["C", "2i", 0.4862, 0.8089, 0.4063], ["O", "2i", 0.3218, 0.8255, 0.6747], ["Cl", "2i", 0.1365, 0.234, 0.8909], ["Cl", "2i", 0.1434, 0.8941, 0.1646]], "relaxed_in": "r²SCAN+rVV10", "starting_structure": "a measured one from the Crystallography Open Database"}, "values": {"mean_charges_e": {"N": -0.84, "H": 0.13, "Pt": 1.23, "C": 0.2, "O": -0.84, "Cl": -0.45}, "charges_of_unlike_sites_e": {"N1": -1.25, "N2": -0.68, "N3": -0.69, "N4": -0.74, "H1": 0.07, "H2": 0.08, "H3": 0.04, "H4": 0.03, "H5": 0.48, "H6": 0.1, "H7": 0.03, "H8": 0.05, "H9": 0.0, "H10": 0.07, "H11": 0.43, "H12": 0.04, "H13": 0.05, "H14": 0.08, "H15": 0.46, "H16": 0.07, "C1": -0.04, "C2": -0.03, "C3": -0.04, "C4": -0.01, "C5": -0.04, "C6": 1.33, "C7": 0.04, "C8": -0.03, "C9": -0.05, "C10": 0.65, "C11": 0.65, "C12": -0.02}, "mean_basin_volumes_Å3": {"N": 13.7, "H": 5.9, "Pt": 13.7, "C": 9.8, "O": 12.0, "Cl": 30.5}}, "ground_state": {"method": "r²SCAN+rVV10", "program": "our DFT code", "energy_above_hull_meV_per_atom": 295, "magnetic_order": "none"}, "notes_on_the_results": {"notes": ["The basins leave out 7% of the cell, where the density is under 0.001 electrons per bohr³.", "The remaining notes are on the crystal's structure and ground state.", "In our tests on crystals of molecules, so narrow a gap in r²SCAN+rVV10 was typically 25 to 40% narrower than HSE06's."]}, "run_times": {"this_property": ["Our DFT code, r²SCAN+rVV10 single point with Bader charges (71 atoms, 60 k-points): 33 s on 16 vCPUs (AMD EPYC)."]}}